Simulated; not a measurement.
{"formula": "KCa(CO3)2", "space_group": "C2/c", "property": "relaxed structure and formation energy", "method": {"name": "r²SCAN", "program": "dft", "known_error": "On oxides and halides in our tests, it missed measured formation enthalpies by 0.07 eV per atom and volumes by 1% on average. Its competing phases and elements may have used any of our builds. Put on one zero, their energies agreed within 0.13 meV per atom in nine of ten, but about one magnetic run in fifty ended in another state."}, "notes": ["A learned potential took the relaxation's first steps, and DFT finished it. No distortion of lower symmetry was looked for, except any that an order of spins or orbitals brings, so the crystal may be unstable against one.", "The hull is built from a list of measured and predicted phases of these elements, in the same method. Most of those were relaxed by a learned potential and then loosely by DFT, which in a few left the potential's cell as it was.", "The states at the Fermi level are averaged over about 0.1 eV.", "A label such as O1 counts that element's sites, in the structure's order.", "The formation energy is relative to bcc K, fcc Ca, graphite and O₂ molecules.", "Our list of phases has no other structure of this formula, so none was compared.", "r²SCAN can give a metal moments that are too large, or that the real one lacks, and can choose the wrong order."], "caution": "Some of these results are doubtful; see the notes after them.", "structure": {"cell": {"a": 8.456, "b": 9.924, "c": 6.955, "beta": 110.5}, "sites": [["K", "4e", 0, 0.1326, 0.25], ["Ca", "4e", 0, 0.5991, 0.25], ["C", "8f", 0.2347, 0.377, 0.2571], ["O", "8f", 0.0925, 0.3807, 0.1074], ["O", "8f", 0.178, 0.2303, 0.7057], ["O", "8f", 0.2189, 0.0192, 0.6297]], "relaxed_in": "r²SCAN", "before_relaxation": {"source": "a calculated one from the Alexandria database", "space_group": "C2/c", "cell": {"a": 8.559, "b": 10.116, "c": 7.128, "beta": 110.67}, "sites": [["K", "4e", 0, 0.1306, 0.25], ["Ca", "4e", 0, 0.5999, 0.25], ["C", "8f", 0.2337, 0.3758, 0.251], ["O", "8f", 0.0914, 0.3802, 0.1032], ["O", "8f", 0.1795, 0.2307, 0.7129], ["O", "8f", 0.2197, 0.0215, 0.6367]]}}, "values": {"formation_energy_eV_per_atom": -1.952, "energy_above_hull_meV_per_atom": 61, "cohesive_energy_eV_per_atom": 5.47, "band_gap_eV": 0.0, "states_at_fermi_level_per_eV_per_atom": 0.34, "unenhanced_sommerfeld_coefficient_mJ_per_K2_per_mol_of_atoms": 0.81, "density_g_per_cm3": 2.42, "volume_Å3_per_atom": 13.67, "magnetic_order": "ferromagnetic", "kind_of_order_is_decided_in_this_method": false, "net_moment_μB_per_formula_unit": 1.0, "dimensions_of_bonding": 3, "is_polar": false, "nearest_neighbours_Å": {"C–O": 1.27, "Ca–O": 2.34, "K–O": 2.74}, "neighbours": {"K": "10 O at 2.74 to 3.15 Å", "Ca": "8 O at 2.34 to 2.61 Å", "C": "3 O (2 at 1.27 and 1 at 1.29 Å)", "O1": "1 C at 1.29 Å, 2 Ca at 2.34 and 2.61 Å and 1 K at 2.86 Å", "O2": "1 C at 1.27 Å, 1 Ca at 2.36 Å and 2 K at 2.96 and 3.15 Å", "O3": "1 C at 1.27 Å, 1 Ca at 2.52 Å and 2 K at 2.74 and 2.87 Å"}, "shortest_distances_of_other_pairs_Å": {"K–C": 3.12, "Ca–Ca": 4.0}, "lowest_mixture_of_other_formulas": [{"formula": "CaCO3", "space_group": "R-3c", "share_of_atoms": 0.5, "formation_energy_eV_per_atom": -2.433, "structure_is_from": "the Materials Project"}, {"formula": "K2C2O5", "space_group": "P2_1", "share_of_atoms": 0.45, "formation_energy_eV_per_atom": -1.768, "structure_is_from": "our own calculations"}, {"formula": "O2", "space_group": "C2/m", "share_of_atoms": 0.05, "formation_energy_eV_per_atom": -0.028, "structure_is_from": "the Materials Project"}], "energy_above_that_mixture_meV_per_atom": 61}, "notes_on_the_results": {"notes": ["Through its 8 O, Ca shares edges with 2 Ca and 2 C, and corners with 4 C. Through its 3 O, C shares an edge with 1 Ca, and corners with 2 Ca. That count leaves out K.", "The magnetic order is undecided, since a rougher run with opposed spins, which are slight within the atomic spheres, ended near or below parallel spins and wasn't followed up.", "The crystal's carriers and moments are those of holes in its anions' p bands. A functional without exact exchange spreads such holes too far, and so can a hybrid on the same symmetric structure. A real crystal would probably trap them, on single anions or in bonds between two, and not be a magnetic metal."]}, "run_times": {"relaxation_and_ground_state": ["The learned potential PET-MAD, first guess at the structure, which DFT may not use (20 atoms): 11 s on 4 vCPUs (AMD EPYC).", "r²SCAN single point, 2 runs (20 atoms): 20 s (84 k-points, light settings) and 29 s (45 k-points, spin-polarised) on 4 vCPUs (Intel Xeon).", "r²SCAN single point, 13 runs (20 atoms): from 6 s (84 k-points, spin-polarised, light settings) to 40 s (360 k-points, spin-polarised) on 16 vCPUs, summing to 3.2 min.", "r²SCAN relaxation, 3 runs (20 atoms): from 21 s (160 k-points, 5 steps) to 38 s (360 k-points, 5 steps) on 16 vCPUs (Intel Xeon), summing to 90 s.", "r²SCAN single point with band energies, 3 runs (20 atoms, 360 k-points, spin-polarised): from 37 s (bands at 10 k-points) to 77 s (bands at 222 k-points) on 16 vCPUs (Intel Xeon), summing to 2.5 min.", "Together these used 2.0 vCPU-hours."]}}